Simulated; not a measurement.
{"formula": "Cr2GeC", "space_group": "P6_3/mmc", "property": "relaxed structure and ground state", "method": {"name": "revPBE", "program": "dft", "in_general": "The crystal is relaxed with density functional theory in a plane-wave PAW code, using revPBE, a GGA functional, with spin. DFT starts from a learned potential's guess (PET-MAD or PET-OMat) where that lies near the starting structure, and from the starting structure too where the guess goes far. A few collinear magnetic orders are tried wherever a moment survives, and the relaxation keeps the starting symmetry unless such an order lowers it. All this is at 0 K, for perfectly ordered crystals, without zero-point energy, spin–orbit coupling, a Hubbard U or long-range dispersion forces."}, "structure": {"cell": {"a": 2.964, "c": 12.076}, "sites": [["Cr", "4f", "1/3", "2/3", 0.5857], ["Ge", "2c", "1/3", "2/3", 0.25], ["C", "2a", 0, 0, 0]], "relaxed_in": "revPBE", "starting_structure": "a calculated one from the Materials Project", "before_relaxation": {"space_group": "P6_3/mmc", "cell": {"a": 2.982, "c": 12.217}, "sites": [["Cr", "4f", "1/3", "2/3", 0.5888], ["Ge", "2c", "1/3", "2/3", 0.25], ["C", "2a", 0, 0, 0]]}}, "values": {"volume_Å3_per_atom": 11.49, "density_g_per_cm3": 6.82, "formation_energy_eV_per_atom": -0.064, "band_gap_eV": 0.0, "magnetic_order": "antiferromagnetic", "net_spin_moment_μB_per_formula_unit": 0.0, "largest_atomic_spin_moment_μB": 0.89}, "notes_on_the_results": {"notes": ["Relaxed Cr₂GeC: space group P6_3/mmc, 8 atoms in the primitive cell, 11.49 Å³ per atom, 6.82 g/cm³", "Neighbours: Cr has 3 C at 2.00 Å, 3 Ge at 2.62 Å and 9 Cr (3 at 2.68 and 6 at 2.96 Å). Ge has 6 Cr at 2.62 Å and 6 Ge at 2.96 Å [anticuboctahedron]. C has 6 Cr at 2.00 Å [CCr₆ octahedron, angles 84 to 96°].", "Formation energy: −0.064 eV per atom, from antiferromagnetic bcc Cr (space group Im-3m), Ge (space group Fd-3m) and graphite (space group P6_3/mmc).", "Magnetism: antiferromagnetic, with no net moment. Spins are opposed in 2/3 of the Cr–Cr pairs at 2.68 Å and in 2/3 at 2.96 Å. The spins form alternating (110) layers, 1.5 Å apart. The moments within atomic spheres, whose radii are about 0.4 of each atom's shortest bond and so grow with it, are Cr ±0.89, C ±0.04 μB.", "This is the lowest state found from 15 collinear starts. On the structure relaxed from parallel spins, rougher runs with fewer k-points give the states these energies in meV per Cr, by the share of Cr–Cr pairs that are opposed: this order (2/3 at 2.67 Å), −23; all at 2.67 Å, −15.0; 1/3 at 2.67 Å (0.6 μB on Cr), −10.7; parallel (0.5 μB on Cr), 0. With each relaxed and with the full k-points, this state lies 27 meV per Cr below parallel spins. The list leaves out the state without moments, which lies at +3.3.", "This order strains the crystal by up to 0.5% and shifts atoms by up to 0.01 Å, which is averaged out in the structure above.", "Band gap (revPBE): none, so it is a metal. The density of states at the Fermi level, averaged over about 0.1 eV, is 0.55 per eV per atom."]}, "run_times": {"this_calculation": ["revPBE single point, 16 runs: from 6 s (8 atoms, 128 k-points, spin-polarised) to 24 s (8 atoms, 1,156 k-points, spin-polarised) on 4 vCPUs, summing to 3.7 min.", "revPBE single point (16 atoms, 462 k-points, spin-polarised): 19 s on 16 vCPUs (Intel Xeon).", "revPBE relaxation, 3 runs (8 atoms, spin-polarised): from 24 s (432 k-points, 7 steps) to 30 s (432 k-points, 13 steps) on 4 vCPUs (Intel Xeon), summing to 82 s.", "revPBE relaxation (16 atoms, 252 k-points, spin-polarised, 6 steps): 20 s on 16 vCPUs (AMD EPYC).", "revPBE single point, 4 runs (8 atoms, 432 k-points, spin-polarised, light settings): 15 to 36 s each on 4 vCPUs (Intel Xeon), summing to 1.8 min.", "revPBE single point (8 atoms, 432 k-points, spin-polarised, light settings): 70 s on 16 vCPUs (Intel Xeon).", "revPBE single point with band energies (16 atoms, 462 k-points, bands at 227 k-points, spin-polarised): 23 s on 16 vCPUs (AMD EPYC).", "Together these used 63 vCPU-minutes."]}}